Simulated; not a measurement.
{"material": "amorphous Co₆₂P₂₅B₁₃", "nominal_atomic_percent": {"B": 13.0, "Co": 62.0, "P": 25.0}, "how_its_cells_were_made": "The learned potential PET-OMat-S 1.0 cooled 4 melts of about 100 atoms (starting temperature 2300 to 2500 K) at 64 to 69 K/ps, with its pressure corrected to DFT's, to 45% of their starting temperature, and then to 300 K in a few ps. VASP, in r²SCAN at one k-point, with collinear spin from a ferromagnetic start, then relaxed each glass's atoms and volume at 0 K. So fast a quench leaves more disorder than a real glass has, and the composition may really crystallise or unmix.", "cell": "Number 2 of 4. One cell's values scatter about the glass's.", "atoms_in_the_cell": {"B": 13, "Co": 62, "P": 25}, "structure": {"method": "A learned potential's quench, relaxed in r²SCAN by VASP.", "cubic_cell_side_angstrom": 10.107, "positions_angstrom": {"B": [[2.82, 9.95, 0.55], [7.43, 2.84, 1.03], [1.4, 8.9, 0.6], [7.69, 1.41, 2.29], [2.63, 5.91, 1.19], [4.14, 5.27, 2.12], [1.67, 7.79, 7.09], [2.69, 5.44, 9.47], [1.02, 6.4, 1.8], [5.96, 5.28, 9.45], [1.75, 5.6, 4.67], [4.73, 0.24, 5.89], [9.2, 3.1, 4.76]], "Co": [[1.55, 5.62, 7.76], [5.56, 3.13, 9.15], [3.15, 6.55, 5.96], [3.47, 4.0, 0.55], [6.57, 0.33, 4.94], [4.34, 3.51, 3.31], [5.92, 4.35, 1.33], [0.49, 2.86, 3.49], [5.6, 7.36, 8.61], [5.13, 4.76, 5.68], [4.31, 5.24, 8.21], [7.82, 4.48, 9.8], [9.72, 8.92, 9.43], [4.59, 2.23, 5.42], [7.92, 3.38, 3.06], [6.8, 9.35, 2.13], [7.82, 4.16, 5.63], [5.3, 7.07, 2.78], [6.83, 6.48, 4.92], [8.39, 8.47, 5.81], [0.28, 4.53, 5.48], [6.86, 6.64, 0.63], [2.32, 8.85, 5.22], [8.2, 0.16, 7.67], [1.46, 1.63, 8.14], [7.02, 9.1, 9.71], [4.22, 1.21, 7.63], [9.18, 6.14, 1.18], [7.22, 5.79, 7.53], [4.42, 6.22, 0.37], [2.62, 2.0, 2.1], [9.42, 2.35, 6.61], [1.93, 7.16, 3.42], [0.83, 0.7, 4.73], [2.76, 4.09, 5.76], [9.67, 7.17, 7.67], [1.94, 9.77, 2.56], [6.05, 9.36, 7.15], [0.38, 9.45, 6.92], [5.95, 1.59, 3.13], [6.3, 1.13, 0.73], [8.73, 9.83, 3.56], [2.16, 4.75, 2.8], [4.51, 9.54, 9.42], [3.67, 0.54, 4.12], [0.18, 8.23, 1.94], [9.96, 3.51, 8.77], [6.6, 2.06, 6.86], [2.08, 9.23, 8.81], [3.46, 1.56, 9.91], [9.5, 2.74, 1.12], [4.35, 0.09, 1.83], [3.77, 8.68, 7.17], [1.03, 0.78, 0.47], [7.9, 2.1, 9.27], [1.06, 4.75, 0.44], [8.95, 5.71, 3.72], [8.71, 0.39, 1.0], [3.13, 8.04, 1.29], [4.96, 8.44, 5.08], [1.32, 7.06, 9.91], [0.65, 7.02, 5.51]], "P": [[0.36, 8.62, 4.11], [9.7, 0.98, 8.94], [0.16, 1.02, 2.51], [6.89, 8.43, 4.07], [1.21, 3.46, 7.07], [10.06, 4.51, 2.33], [9.63, 5.68, 9.18], [8.81, 6.14, 5.89], [4.73, 2.41, 1.45], [6.24, 3.24, 4.5], [5.32, 8.26, 0.83], [4.26, 3.33, 7.27], [6.14, 0.85, 8.7], [3.87, 5.6, 4.05], [1.67, 2.78, 10.05], [2.38, 0.31, 6.69], [2.5, 2.5, 4.28], [3.2, 7.22, 8.63], [7.15, 5.67, 2.61], [7.94, 3.66, 7.74], [7.76, 8.06, 7.99], [5.34, 6.8, 6.53], [3.65, 8.56, 3.35], [8.78, 0.57, 5.59], [8.38, 8.22, 1.09]]}}, "density": {"method": "The volume that VASP's r²SCAN gave after the learned potential's quench.", "known_error": "Against 31 measured amorphous metals it was 3% high on average, and its root-mean-square error in a change was 9%.", "g_per_cm3": 7.35}}